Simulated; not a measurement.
{"formula": "Pd4AuZn5", "space_group": "P4/mmm", "property": "Bader charges", "method": {"name": "r²SCAN, with Bader's analysis of the density", "program": "our DFT code", "known_error": "In our tests on over 100 crystals, our DFT code's and VASP's mean charges of an element differed by 0.01 e in the median, and by about 0.3 e at most, in perchlorates, where our DFT code's match a calculation with all the electrons."}, "notes": ["Sites are numbered by element in the order of the structure's list, and are given only where an element's atoms differ by 0.05 e or more.", "A Bader charge is not an oxidation state: in a salt it's usually smaller, and in an alloy it also counts how the atoms share the space.", "Our own script averages the atoms' charges, and gives any maximum of the density on a bond between two like atoms of a non-metal or metalloid to those atoms.", "Electrons between the atoms, as in an electride, count as an atom's unless the density has a maximum there.", "The values leave out spin–orbit coupling."], "values": {"mean_charges_e": {"Pd": -0.48, "Au": -0.56, "Zn": 0.49}, "charges_of_unlike_sites_e": {"Zn1": 0.47, "Zn2": 0.53, "Zn3": 0.47}, "mean_basin_volumes_Å3": {"Pd": 16.7, "Au": 19.5, "Zn": 11.3}}, "structure": {"cell": {"a": 2.906, "c": 16.912}, "sites": [["Pd", "2g", 0, 0, 0.2067], ["Pd", "2g", 0, 0, 0.4022], ["Au", "1a", 0, 0, 0], ["Zn", "1d", 0.5, 0.5, 0.5], ["Zn", "2h", 0.5, 0.5, 0.1093], ["Zn", "2h", 0.5, 0.5, 0.3043]], "relaxed_in": "r²SCAN", "starting_structure": "a calculated one from the Alexandria database"}, "ground_state": {"method": "r²SCAN", "program": "our DFT code", "energy_above_hull_meV_per_atom": 8, "magnetic_order": "none"}, "run_times": {"this_property": ["Our DFT code, r²SCAN single point with Bader charges (10 atoms, 576 k-points): 30 s on 4 vCPUs (AMD EPYC)."]}}